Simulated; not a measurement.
{"fragment": "CH3O", "formula": "CH3O", "covered_by": "tmm*, 3 in the cell, or 2.2 a nm²", "abbreviations": {"tmm": "trimethylenemethane, C4H6"}, "face": "Ru(10-15)", "about": "Part of a network of reactions for the thermal atomic layer deposition of Ru on itself. The slab was cut from the crystal at rev-vdW-DF2's lattice (a = 2.711, c = 4.276 Å), and is 7.2 Å thick, with its lowest 50% of atoms held. It has narrow (0001) terraces, between steps of both close-packed sorts. In rev-vdW-DF2's tests of this slab with Cl, CO and an adatom, a finer k-mesh than the energies' moved an energy of adsorption by up to 0.01 eV (0.6%), a wider cell (where the site was the same) by 0.01 eV (0.6%), and more held layers by 0.13 eV (7.0%), where the percentages are of those energies' mean size.", "method": "Plane-wave PAW DFT in our DFT code. rev-vdW-DF2 made the structures and vibrations, from starts that learned potentials proposed, and r²SCAN+rVV10, optB88-vdW and RPBE are single points on those structures. optB88-vdW is close kin to rev-vdW-DF2, so their agreement shows little. RPBE has no dispersion, so it binds large fragments too weakly, to the slab and to each other. A star marks what is adsorbed. Energies are electronic, with no zero-point energy unless they say so. PET-MAD ran with D3 dispersion. The slab is Ru80, with its lowest 40 atoms held, in a cell of 1.35 nm² by 22.5 Å, with a dipole correction. Its k-mesh is 2×2 shifted for structures and 3×3 for energies, which are extrapolated from a Gaussian smearing of 0.2 eV. Each energy had a search for lower electronic states. rev-vdW-DF2's also tested for a magnet, and the other methods have spin only where it found one. In a bond or a structure the slab's atoms are marked (s) and the layer's (l), and z is from the slab's highest atom under the layer alone. Atoms count as bonded within 1.22 times the sum of their covalent radii plus 0.1 Å, and hollows of different stacking aren't told apart. Wavenumbers are with the slab held still, so by the reduced mass the stretch of a bond to one of its atoms is too low, by up to about half where that atom is much the lighter. The layer is held still too, so the stretch of a heavy atom's bond to one of its light atoms can be several times too low. The layer's copies are spectators, and whatever the equation names is added to them. Every structure has that same count, which stay whole on the slab but are arranged anew, and its energy is taken against the layer alone, as its own search arranged it, which needn't be the lowest way. What is added can squeeze the spectators into the rest of a small cell, which can cost more than on a wide face at this coverage. Only a metal atom that is added, bare or in a complex, may bond to spectators, and not if one of its ligands is their like. Any other bond to one counts as another species, and so as another step. Whether such a layer would form, or last at a process's temperature, isn't tested here.", "the_layer_alone_in_rev-vdW-DF2": {"copies_by_their_bonds": {"C to 1 Ru (×4)": 2, "C to 1 Ru (×3)": 1}}, "known_errors": ["Against 9 binding energies of H, O and small molecules on Ru, Rh and Ir, derived from measurements, the mean absolute error was 0.33 eV (29% of the mean size) in rev-vdW-DF2, 0.49 (43%) in r²SCAN+rVV10, 0.33 (29%) in optB88-vdW and 0.29 (25%) in RPBE. In rev-vdW-DF2, all of them were too strong. RPBE's error is mostly that of NH₃ and two alkanes, which it binds too weakly or not at all. In rev-vdW-DF2, 7 differences between them of over 0.2 eV (0.61 on average) were 25% off, and 100% had the right sign. So rev-vdW-DF2 missed our pass mark (0.2 eV and 25%, with differences under 50% off and 85% right in sign). Trends between faces are barely tested. No measured case had a halogen, a precursor or a large ligand, or was on Mo or a compound.", "That check is of clean faces. Among spectators only two values were checked, water's binding among O on Ru and CO's barrier to burning among O on Rh (with 0.44 of a layer, against the measured 0.5), and the mean absolute error was 0.18 eV (20% of the mean size) in rev-vdW-DF2, 0.33 (37%) in r²SCAN+rVV10, 0.18 (21%) in optB88-vdW and 0.27 (30%) in RPBE. These are too few for a pass.", "A lower arrangement may exist. A fragment that is no step's reactant has seldom had such a start.", "Of 161 random states and tops on covered faces, a search twice as long from another seed found one lower by over 0.1 eV for 29 (18%), by 1.12 eV at most, and only a higher one for 25. It found one for 1 of the 2 that had none.", "In 14 random cases with no spin in the narrower cells, VASP's r²SCAN+rVV10 gave the saddles' heights over their two ends within 0.008 eV of this program's on average (1.0% of their mean size), and 0.04 eV at worst."], "search": "The learned potential PET-MAD relaxed 64 starts, and then 64 changes to the lowest. Some were set aside, as a spectator broke up (1 start). Another learned potential relaxed the lowest again. DFT relaxed 4 of the proposed structures.", "reaction": "CH4(g) + H2O(g) → CH3O* + 1.5 H2(g)", "its_energy_eV": {"covered": {"rev-vdW-DF2": 0.15, "r²SCAN+rVV10": 0.15, "optB88-vdW": 0.04, "RPBE": 0.93, "range": "0.89 eV, 280% of their mean size (0.11 eV without RPBE)", "signs": "agree"}, "clean": {"rev-vdW-DF2": -0.03, "r²SCAN+rVV10": -0.05, "optB88-vdW": -0.11, "RPBE": 0.65}}, "rise_from_the_clean_face_eV": {"rev-vdW-DF2": 0.18, "r²SCAN+rVV10": 0.2, "optB88-vdW": 0.15, "RPBE": 0.27, "range": "0.12 eV, 60% of their mean size (0.05 eV without RPBE)", "signs": "agree"}, "in_rev-vdW-DF2": {"bonded": "O to 2 Ru", "bonded_on_the_clean_face": "O to 2 Ru", "bonds_to_the_slab_Å": {"O5–Ru(s)": [2.07, 2.07]}, "own_bonds_Å": {"C1–H2": 1.1, "C1–H3": 1.1, "C1–H4": 1.1, "C1–O5": 1.43}, "bader_charge_e": -0.5, "bader_charges_e": {"C1": 0.47, "H2": 0.02, "H3": 0.01, "H4": 0.02, "O5": -1.01}, "work_function_eV": {"the_layer_alone": 4.24, "with_it": 4.11}, "wavenumbers_cm-1": "74 113 134 189 330 348 969 1118 1126 1399 1420 1429 2883 2956 2979", "to_the_nearest_spectators_Å": ["H3–H(l) 2.50", "H3–H(l) 2.92", "O5–H(l) 3.68"], "structure_Å": "C1 0.00 0.00 2.40; H2 0.19 -0.84 3.09; H3 -0.92 -0.20 1.82; H4 -0.12 0.93 2.98; O5 1.13 0.14 1.52; Ru(s) 1.16 1.55 0.01; Ru(s) 1.46 -1.22 0.00; H(l) -3.02 1.13 2.02; H(l) -3.05 -2.19 2.07; H(l) 2.17 3.58 2.29"}, "run_times": ["a search for a fragment's layers with the learned potential PET-MAD (160 atoms): 4,257 s on 16 vCPUs (AMD EPYC).", "anneals by molecular dynamics, and relaxations with a learned potential, and not DFT (110 atoms): 30 s on one shared H100.", "relaxations with a learned potential, and not DFT, 2 runs (110 to 115 atoms): 1 to 2 s each on one shared H100.", "rev-vdW-DF2 relaxation of a slab in our DFT code, 9 runs (110 to 115 atoms): 142 to 756 s each on 16 vCPUs (AMD EPYC, Intel Xeon).", "rev-vdW-DF2 single point on a slab in our DFT code, with a search for lower electronic states, 6 runs (110 to 115 atoms): 73 to 561 s each on 16 vCPUs (AMD EPYC, Intel Xeon).", "a search for a fragment's poses with the learned potential PET-MAD (85 atoms): 176 s on 16 vCPUs (AMD EPYC).", "a search for a fragment's poses among spectators with the learned potential PET-MAD (115 atoms): 565 s on 16 vCPUs (AMD EPYC).", "r²SCAN+rVV10 single point on a slab in our DFT code, with a search for lower electronic states, 3 runs (110 to 115 atoms): 245 to 361 s each on 16 vCPUs (AMD EPYC, Intel Xeon).", "optB88-vdW single point on a slab in our DFT code, with a search for lower electronic states, 3 runs (110 to 115 atoms): 73 to 106 s each on 16 vCPUs (AMD EPYC, Intel Xeon).", "RPBE single point on a slab in our DFT code, with a search for lower electronic states, 3 runs (110 to 115 atoms): 63 to 235 s each on 16 vCPUs (AMD EPYC, Intel Xeon).", "rev-vdW-DF2 force constants of an adsorbate by finite differences in our DFT code (115 atoms): 898 s on 16 vCPUs (AMD EPYC)."]}